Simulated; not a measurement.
{"formula": "MoF5", "space_group": "Pbcm", "property": "electric field gradients and quadrupole couplings", "method": {"name": "r²SCAN+U+rVV10 (U = 2.7 eV on Mo)", "program": "dft", "known_error": "In our tests on 74 crystals, none a known magnet or with a U, 83 quadrupole couplings lay typically 10% from the measured ones, but small ones can be far off, and in four salts with nearly degenerate d orbitals Fe's Mössbauer splittings were mostly 1.6 to 3 times too large."}, "notes": ["The gradients are for atoms at rest. Vzz is the tensor's principal value of largest size. A coupling is the size of eQVzz/h, for the isotope's tabulated quadrupole moment Q (Stone, IAEA, INDC(NDS)-0833, 2021). A site's number counts its element's sites in the structure's order.", "The gradients are those of the magnetic state, whose order, uneven filling of the orbitals or slight distortion can give a site a gradient or an asymmetry that the structure's symmetry forbids. Where it makes a site's atoms differ, the largest is given. An NQR line leaves out the hyperfine field of that order, which would split it.", "The remaining notes are on the crystal's structure and ground state.", "r²SCAN+U+rVV10 can choose the wrong magnetic order, or give one to a crystal that really has none.", "A U can give moments to a compound with one d electron that really has none, as it does the metal SrVO₃, and VO₂, whose ions really pair."], "caution": "The crystal's structure or ground state is in some doubt; see the notes after the results.", "values": {"sites": {"Mo": {"Vzz_1e21_V_per_m2": 5.16, "asymmetry": 0.48, "Vzz_axis": "towards a neighbouring F", "isotope": "95Mo", "quadrupole_coupling_size_MHz": 2.75, "highest_NQR_line_MHz": 0.791}, "F1": {"Vzz_1e21_V_per_m2": 12.0, "asymmetry": 0.29}, "F2": {"Vzz_1e21_V_per_m2": 6.33, "asymmetry": 0.32}, "F3": {"Vzz_1e21_V_per_m2": 6.25, "asymmetry": 0.37}, "F4": {"Vzz_1e21_V_per_m2": -9.61, "asymmetry": 0.8}}}, "structure": {"cell": {"a": 7.585, "b": 7.787, "c": 5.902}, "sites": [["Mo", "4d", 0.2402, 0.0869, 0.25], ["F", "4c", 0.1498, 0.25, 0], ["F", "4d", 0.0106, 0.02, 0.25], ["F", "4d", 0.4243, 0.235, 0.25], ["F", "8e", 0.3168, 0.5568, 0.5233]], "relaxed_in": "r²SCAN+U+rVV10 (U = 2.7 eV on Mo)", "starting_structure": "a guess, made by putting other elements into another crystal's structure, and relaxing or resizing it with learned potentials"}, "ground_state": {"method": "r²SCAN+U+rVV10", "program": "dft", "energy_above_hull_meV_per_atom": 9, "magnetic_order": "antiferromagnetic"}, "notes_on_the_results": {"notes": ["By Löwdin's projections, Mo's d orbitals hold 3.57 electrons, and dxy + dx²−y² − (dxz + dyz)/2 − dz² is +0.57, with z along the axis of Vzz. These counts move charge from anions to cations, so they compare only between sites with like neighbours, and to about 0.03 electron. A positive imbalance makes Vzz more positive, but uneven p orbitals, which aren't counted, often outweigh it.", "The remaining notes are on the crystal's structure and ground state.", "The crystal lies 9 meV per atom above another structure of this formula, one from the Materials Project in space group C2/m.", "The electrons with a U may settle in several states, and this is the lowest that a search found in this cell.", "The gap in r²SCAN+U+rVV10 may be too narrow, but a U on Mo or W can also open a gap in a crystal that is really a metal."]}, "run_times": {"this_property": ["r²SCAN+U+rVV10 single point with electric field gradients (24 atoms, 120 k-points, spin-polarised): 76 s on 16 vCPUs (AMD EPYC).", "r²SCAN+U+rVV10 single point (24 atoms, 120 k-points, spin-polarised): 87 s on 16 vCPUs (AMD EPYC).", "Together these used 43 vCPU-minutes."]}}